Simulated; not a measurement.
{"formula": "BaCuSb", "space_group": "P6_3/mmc", "property": "Bader charges", "method": {"name": "r²SCAN+rVV10, with Bader's analysis of the density", "program": "our DFT code", "known_error": "In our tests on over 100 crystals, our DFT code's and VASP's mean charges of an element differed by 0.01 e in the median, and by about 0.3 e at most, in perchlorates, where our DFT code's match a calculation with all the electrons."}, "notes": ["A Bader charge is not an oxidation state: in a salt it's usually smaller, and in an alloy it also counts how the atoms share the space.", "Our own script averages the atoms' charges, and gives any maximum of the density on a bond between two like atoms of a non-metal or metalloid to those atoms.", "Electrons between the atoms, as in an electride, count as an atom's unless the density has a maximum there.", "The values leave out spin–orbit coupling."], "caution": "The crystal's structure or ground state is in some doubt; see the notes after the results.", "structure": {"cell": {"a": 4.571, "c": 9.52}, "sites": [["Ba", "2a", 0, 0, 0], ["Cu", "2c", "1/3", "2/3", 0.25], ["Sb", "2d", "1/3", "2/3", 0.75]], "relaxed_in": "r²SCAN+rVV10", "starting_structure": "a calculated one from the Materials Project"}, "values": {"mean_charges_e": {"Ba": 1.3, "Cu": -0.22, "Sb": -1.08}, "mean_basin_volumes_Å3": {"Ba": 27.9, "Cu": 20.6, "Sb": 37.6}}, "ground_state": {"method": "r²SCAN+rVV10", "program": "our DFT code", "energy_above_hull_meV_per_atom": 0, "magnetic_order": "none"}, "notes_on_the_results": {"notes": ["The remaining notes are on the crystal's structure and ground state.", "The ground state's bands, in r²SCAN+rVV10, touch or overlap only slightly, and that functional can close a real gap."]}, "run_times": {"this_property": ["Our DFT code, r²SCAN+rVV10 single point with Bader charges (6 atoms, 726 k-points): 9 s on 4 vCPUs (AMD EPYC)."]}}